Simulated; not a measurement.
{"fragment": "Ru(chd)(CO)3", "formula": "RuC9H8O3", "covered_by": "CO*, 10 in the cell, or 5.9 a nm²", "abbreviations": {"chd": "1,3-cyclohexadiene, C6H8"}, "face": "Ru(10-15)", "about": "Part of a network of reactions for the thermal atomic layer deposition of Ru on itself. The slab was cut from the crystal at rev-vdW-DF2's lattice (a = 2.711, c = 4.276 Å), and is 7.2 Å thick, with its lowest 50% of atoms held. It has narrow (0001) terraces, between steps of both close-packed sorts. In rev-vdW-DF2's tests of this slab with Cl, CO and an adatom, a finer k-mesh than the energies' moved an energy of adsorption by up to 0.01 eV (0.6%), a wider cell (where the site was the same) by 0.01 eV (0.6%), and more held layers by 0.13 eV (7.0%), where the percentages are of those energies' mean size.", "method": "Plane-wave PAW DFT in our DFT code. rev-vdW-DF2 made the structures and vibrations, from starts that learned potentials proposed, and r²SCAN+rVV10, optB88-vdW and RPBE are single points on those structures. optB88-vdW is close kin to rev-vdW-DF2, so their agreement shows little. RPBE has no dispersion, so it binds large fragments too weakly, to the slab and to each other. A star marks what is adsorbed. Energies are electronic, with no zero-point energy unless they say so. PET-MAD ran with D3 dispersion. The slab is Ru100, with its lowest 50 atoms held, in a cell of 1.69 nm² by 27.5 Å, with a dipole correction. Its k-mesh is 2×2 shifted for structures and 2×2 shifted for energies, which are extrapolated from a Gaussian smearing of 0.2 eV. Each energy had a search for lower electronic states. rev-vdW-DF2's also tested for a magnet, and the other methods have spin only where it found one. In a bond or a structure the slab's atoms are marked (s) and the layer's (l), and z is from the slab's highest atom under the layer alone. Atoms count as bonded within 1.22 times the sum of their covalent radii plus 0.1 Å, and hollows of different stacking aren't told apart. Wavenumbers are with the slab held still, so by the reduced mass the stretch of a bond to one of its atoms is too low, by up to about half where that atom is much the lighter. The layer is held still too, so the stretch of a heavy atom's bond to one of its light atoms can be several times too low. The layer's copies are spectators, and whatever the equation names is added to them. Every structure has that same count, which stay whole on the slab but are arranged anew, and its energy is taken against the layer alone, as its own search arranged it, which needn't be the lowest way. What is added can squeeze the spectators into the rest of a small cell, which can cost more than on a wide face at this coverage. Only a metal atom that is added, bare or in a complex, may bond to spectators, and not if one of its ligands is their like. Any other bond to one counts as another species, and so as another step. Whether such a layer would form, or last at a process's temperature, isn't tested here.", "the_layer_alone_in_rev-vdW-DF2": {"copies_by_their_bonds": {"C to 2 Ru": 10}}, "known_errors": ["Against 9 binding energies of H, O and small molecules on Ru, Rh and Ir, derived from measurements, the mean absolute error was 0.33 eV (29% of the mean size) in rev-vdW-DF2, 0.49 (43%) in r²SCAN+rVV10, 0.33 (29%) in optB88-vdW and 0.29 (25%) in RPBE. In rev-vdW-DF2, all of them were too strong. RPBE's error is mostly that of NH₃ and two alkanes, which it binds too weakly or not at all. In rev-vdW-DF2, 7 differences between them of over 0.2 eV (0.61 on average) were 25% off, and 100% had the right sign. So rev-vdW-DF2 missed our pass mark (0.2 eV and 25%, with differences under 50% off and 85% right in sign). Trends between faces are barely tested. No measured case had a halogen, a precursor or a large ligand, or was on Mo or a compound.", "In all 26 whole reactions that were checked against tabulated enthalpies (of metal halides, carbonyls and RuO₄), all four methods put the way from the gaseous precursor to the film too far uphill, by a mean 1.6 to 1.9 eV a molecule (47% to 57% of the mean size). Their spread doesn't show this error, and how it's shared among the steps is unknown.", "That check is of clean faces. Among spectators only two values were checked, water's binding among O on Ru and CO's barrier to burning among O on Rh (with 0.44 of a layer, against the measured 0.5), and the mean absolute error was 0.18 eV (20% of the mean size) in rev-vdW-DF2, 0.33 (37%) in r²SCAN+rVV10, 0.18 (21%) in optB88-vdW and 0.27 (30%) in RPBE. These are too few for a pass.", "A lower arrangement may exist. A fragment that is no step's reactant has seldom had such a start.", "Of 161 random states and tops on covered faces, a search twice as long from another seed found one lower by over 0.1 eV for 29 (18%), by 1.12 eV at most, and only a higher one for 25. It found one for 1 of the 2 that had none.", "In 14 random cases with no spin in the narrower cells, VASP's r²SCAN+rVV10 gave the saddles' heights over their two ends within 0.008 eV of this program's on average (1.0% of their mean size), and 0.04 eV at worst."], "search": "The learned potential PET-MAD relaxed 56 starts, and then 32 changes to the lowest. The starts brought the free molecule down onto the layer or into a hole in it, or took its poses from the clean face, so a lower form may lie behind a barrier. One more had DFT's state on the clean face, held while the spectators settled. Some were set aside, as it broke up (2 starts). Another learned potential relaxed the lowest again. DFT relaxed 7 of the proposed structures. The given state is from one that was taken from the path of a step.", "reaction": "Ru(chd)(CO)3(g) → Ru(chd)(CO)3*", "its_energy_eV": {"covered": {"rev-vdW-DF2": -3.89, "r²SCAN+rVV10": -4.41, "optB88-vdW": -3.78, "RPBE": -0.51, "range": "3.90 eV, 124% of their mean size (0.63 eV without RPBE)", "signs": "agree"}, "clean": {"rev-vdW-DF2": -4.4, "r²SCAN+rVV10": -5.06, "optB88-vdW": -4.28, "RPBE": -1.91}}, "rise_from_the_clean_face_eV": {"rev-vdW-DF2": 0.51, "r²SCAN+rVV10": 0.65, "optB88-vdW": 0.51, "RPBE": 1.4, "range": "0.89 eV, 116% of their mean size (0.14 eV without RPBE)", "signs": "agree"}, "in_rev-vdW-DF2": {"bonded": "Ru to 3 Ru; C to 2 Ru (×3); O to 2 Ru; O to 1 Ru", "bonded_on_the_clean_face": "Ru to 3 Ru; C to 1 Ru (×2); C to 2 Ru (×2); O to 1 Ru (×2)", "bonds_to_the_slab_Å": {"Ru1–Ru(s)": [2.71, 2.88, 3.02], "C16–Ru(s)": [2.01, 2.06], "O17–Ru(s)": [2.27, 2.31], "C18–Ru(s)": [2.05, 2.33], "C20–Ru(s)": [2.03, 2.54], "O21–Ru(s)": [2.21]}, "own_bonds_Å": {"Ru1–C2": 2.2, "Ru1–C4": 2.19, "C2–C4": 1.42, "Ru1–C6": 2.3, "C4–C6": 1.43, "C6–C8": 1.5, "C8–C11": 1.53, "Ru1–C14": 2.3, "C2–C14": 1.43, "C11–C14": 1.5, "Ru1–C16": 2.11, "C16–O17": 1.3, "Ru1–C18": 2.15, "C18–O19": 1.18, "Ru1–C20": 2.08, "C20–O21": 1.24}, "bader_charge_e": -0.92, "bader_charges_e": {"Ru1": 0.62, "C2": -0.08, "C4": -0.08, "C6": -0.08, "C8": 0.06, "C11": 0.06, "C14": -0.08, "C16": 0.27, "O17": -1.06, "C18": 0.67, "O19": -1.06, "C20": 0.47, "O21": -1.09}, "work_function_eV": {"the_layer_alone": 6.59, "with_it": 5.83}, "wavenumbers_cm-1": "57 74 82 110 119 136 154 169 208 234 236 267 272 305 323 332 338 345 353 373 378 412 425 440 528 539 549 581 599 773 831 841 859 883 916 948 986 1000 1013 1057 1119 1129 1171 1192 1212 1266 1307 1333 1399 1405 1418 1426 1443 1445 1766 2916 2926 2999 3021 3072 3078 3101 3123", "to_the_nearest_spectators_Å": ["H5–O(l) 2.43", "C18–C(l) 2.84", "H3–C(l) 2.85"], "structure_Å": "Ru1 0.00 0.00 1.21; C2 -1.28 -0.98 2.71; H3 -1.94 -1.79 2.38; C4 -1.65 0.39 2.60; H5 -2.61 0.71 2.20; C6 -0.63 1.31 3.00; H7 -0.79 2.36 2.74; C8 0.20 1.05 4.22; H9 1.06 1.73 4.24; H10 -0.44 1.33 5.09; C11 0.64 -0.41 4.29; H12 1.73 -0.49 4.27; H13 0.31 -0.89 5.23; C14 0.05 -1.21 3.17; H15 0.43 -2.23 3.05; C16 -0.72 1.71 0.22; O17 -1.50 2.71 0.52; C18 2.02 0.61 1.60; O19 2.58 1.02 2.56; C20 0.27 -1.91 0.44; O21 0.19 -3.03 0.96; Ru(s) -0.75 0.82 -1.59; Ru(s) 2.52 -0.42 -0.10; Ru(s) 1.29 1.94 -0.17; Ru(s) -2.09 3.19 -1.62; Ru(s) -0.01 4.36 -0.13; Ru(s) 0.52 -1.55 -1.54; Ru(s) -0.74 -3.83 -0.87; O(l) -4.92 0.14 2.68; C(l) 4.08 -1.27 1.05; C(l) -4.45 -2.73 1.41"}, "notes": ["Ru(chd)(CO)3* is bound differently on the clean face (Ru to 3 Ru; C to 1 Ru (×2); C to 2 Ru (×2); O to 1 Ru (×2)), so the two faces' values are of unlike states."], "doubts": ["Some of these results are doubtful; see the notes after them."], "notes_on_the_results": {"doubts": ["In rev-vdW-DF2 1 of 5 starts of Ru(chd)(CO)3* on the clean face didn't stay as they were. The lowest of those became Ru(chd)(CO)2* + CO*, 0.67 eV below the given state, which may be short-lived.", "On PET-MAD 11 of 64 starts of Ru(chd)(CO)3* on the clean face broke up, so it may split as it lands. Its state is only the lowest that stayed whole."]}, "run_times": ["a search for a fragment's layers with the learned potential PET-MAD (170 atoms): 7,143 s on 16 vCPUs (AMD EPYC).", "anneals by molecular dynamics, and relaxations with a learned potential, and not DFT (120 atoms): 60 s on one shared H100.", "relaxations with a learned potential, and not DFT, 2 runs (120 to 141 atoms): 2 to 8 s each on one shared H100.", "rev-vdW-DF2 relaxation of a slab in our DFT code, 11 runs (120 to 141 atoms): 551 to 2,812 s each on 16 vCPUs (AMD EPYC, Intel Xeon).", "rev-vdW-DF2 single point on a slab in our DFT code, with a search for lower electronic states, 7 runs (120 to 141 atoms): 62 to 1,564 s each on 16 vCPUs (AMD EPYC, Intel Xeon).", "a search for a fragment's poses with the learned potential PET-MAD (121 atoms): 1,047 s on 16 vCPUs (AMD EPYC).", "a search for a fragment's poses among spectators with the learned potential PET-MAD (141 atoms): 1,941 s on 16 vCPUs (Intel Xeon).", "a search for spectators' places around a held fragment with the learned potential PET-MAD (141 atoms): 211 s on 16 vCPUs (AMD EPYC).", "r²SCAN+rVV10 single point on a slab in our DFT code, with a search for lower electronic states, 4 runs (120 to 141 atoms): 522 to 761 s each on 16 vCPUs (Intel Xeon).", "optB88-vdW single point on a slab in our DFT code, with a search for lower electronic states, 4 runs (120 to 141 atoms): 116 to 291 s each on 16 vCPUs (AMD EPYC, Intel Xeon).", "RPBE single point on a slab in our DFT code, with a search for lower electronic states, 4 runs (120 to 141 atoms): 72 to 223 s each on 16 vCPUs (AMD EPYC, Intel Xeon).", "rev-vdW-DF2 force constants of an adsorbate by finite differences in our DFT code, 4 runs (141 atoms): 1,227 to 1,797 s each on 16 vCPUs (AMD EPYC).", "rev-vdW-DF2 relaxation with a molecule's height held in our DFT code, with the learned potential PET-MAD choosing the steps, 2 runs (141 atoms): 1,209 to 1,585 s each on 16 vCPUs (Intel Xeon)."]}